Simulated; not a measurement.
{"formula": "NaBS2", "space_group": "R-3c", "property": "Seebeck coefficient against doping and temperature", "of": {"carriers": "holes"}, "method": {"name": "Boltzmann equation at a constant relaxation time, on HSE06's bands with spin–orbit coupling, as our own script fitted them to its levels and r²SCAN's", "program": "The DFT code and BoltzTraP2 26.3.1", "known_error": "In our only tests with gaps over 1 eV in r²SCAN, on three oxides and TiCoSb, whose gaps reach 2.2 eV, it fell short of all 14 measured coefficients, typically by a third."}, "notes": ["BoltzTraP2 interpolated the bands from 110 k-points that symmetry leaves distinct, and misses further points near the edges by about 2 meV.", "Each mass is that of one parabolic band with as many holes and the same conductivity or Seebeck coefficient.", "The values without an axis are for grains of all orientations side by side.", "While one sign of carrier conducts, the coefficient depends on how the relaxation time changes with energy, and not on its length. The second set of values has scattering in proportion to the density of states, which in doped crystals missed measurements by more, nearly always falling short, and sometimes had the wrong sign.", "The highest power factor is sought among the dopings of 10¹⁷ to 10²¹ per cm³ that give the coefficient the carriers' own sign, and leave the Fermi level within 0.5 eV of the gap.", "Doping only moves the Fermi level in the static crystal's bands, which is crude at 10²¹ per cm³. Phonon drag and polarons are left out, and whether the crystal can be so doped or so heated isn't calculated.", "The remaining notes are on the crystal's structure and ground state.", "The gap in r²SCAN is typically 20 to 30% too narrow, by our tests."], "values": {"net_doping_per_cm3": [1e+18, 1e+19, 1e+20, 1e+21], "seebeck_coefficient_microvolt_per_K": {"300 K": [517, 323, 158, 52], "600 K": [633, 436, 247, 93], "900 K": [691, 493, 298, 121]}, "seebeck_coefficient_with_scattering_by_density_of_states_microvolt_per_K": {"300 K": [430, 237, 86, 16], "600 K": [546, 349, 167, 39], "900 K": [611, 414, 223, 63]}, "seebeck_coefficient_by_axis_microvolt_per_K": {"a": {"300 K": [513, 319, 153, 49], "600 K": [627, 430, 241, 89], "900 K": [685, 487, 293, 117]}, "c": {"300 K": [550, 357, 187, 65], "600 K": [668, 470, 278, 111], "900 K": [719, 521, 325, 138]}}, "conductivity_over_relaxation_time_1e18_per_ohm_m_s": {"300 K": [0.033, 0.33, 3.0, 24], "600 K": [0.028, 0.28, 2.7, 22], "900 K": [0.024, 0.24, 2.3, 19]}, "conductivity_over_relaxation_time_by_axis_1e18_per_ohm_m_s": {"a": {"300 K": [0.044, 0.44, 4.0, 29], "600 K": [0.036, 0.36, 3.4, 26], "900 K": [0.03, 0.3, 2.9, 23]}, "c": {"300 K": [0.011, 0.11, 1.2, 13], "600 K": [0.012, 0.12, 1.2, 13], "900 K": [0.012, 0.12, 1.2, 12]}}, "fermi_level_below_the_valence_band_top_eV": {"300 K": [-0.09, -0.02, 0.05, 0.22], "600 K": [-0.24, -0.12, 0.01, 0.2], "900 K": [-0.43, -0.25, -0.06, 0.18]}, "conductivity_mass_in_electron_masses": {"300 K": [0.86, 0.86, 0.93, 1.2], "600 K": [1.0, 1.0, 1.0, 1.3], "900 K": [1.2, 1.2, 1.2, 1.5]}, "seebeck_mass_in_electron_masses": {"300 K": [1.2, 1.2, 1.4, 1.8], "600 K": [1.5, 1.5, 1.5, 1.7], "900 K": [1.5, 1.5, 1.6, 1.5]}, "highest_power_factor_over_relaxation_time_1e10_W_per_m_K2_s": {"300 K": 8.1, "600 K": 22, "900 K": 31}, "doping_at_that_power_factor_per_cm3": {"300 K": 2e+20, "600 K": 4e+20, "900 K": 5e+20}, "seebeck_coefficient_at_that_power_factor_microvolt_per_K": {"300 K": 114, "600 K": 143, "900 K": 166}, "gap_of_these_bands_eV": 3.49}, "structure": {"cell": {"a": 15.09, "c": 7.475}, "sites": [["Na", "18e", 0.4624, 0, 0.25], ["B", "18e", 0.1182, 0, 0.25], ["S", "18e", 0.2354, 0, 0.25], ["S", "18e", 0.8764, 0, 0.25]], "relaxed_in": "r²SCAN", "starting_structure": "a measured one from the Crystallography Open Database"}, "ground_state": {"method": "r²SCAN", "program": "dft", "energy_above_hull_meV_per_atom": 3, "magnetic_order": "none"}, "notes_on_the_results": {"notes": ["The bands are r²SCAN's, corrected by a fit to HSE06's own levels at 36 k-points. Near the edges the fit misses a point that is left out of it by about 4 meV, on average.", "The bands have a gap of 3.49 eV, against a gap of 2.84 eV in r²SCAN with spin–orbit coupling.", "Within 0.3 eV of their top, the valence bands have maxima at Γ (one valley) and at Γ (one valley, 0.06 eV lower)."]}, "run_times": {"this_property": ["r²SCAN+SOC single point with band energies, 4 runs (24 atoms, 3×3×3 k-mesh): from 12 s (bands at 6 k-points) to 78 s (bands at 84 k-points) on 16 vCPUs (AMD EPYC), summing to 2.5 min.", "Gaussian-process model of a hybrid's correction to the bands, 3 runs: 1 s each on 4 vCPUs (Intel Xeon), summing to 3 s.", "HSE06+SOC single point with band energies, 5 runs (24 atoms, 3×3×3 k-mesh, bands at 6 k-points, light settings): 2.2 to 2.4 min each on 32 vCPUs (AMD EPYC), summing to 12 min.", "BoltzTraP2, band interpolation and Boltzmann transport (24 atoms, 12 bands, 110 irreducible k-points): 4 s on 4 vCPUs (Intel Xeon).", "BoltzTraP2, band interpolation and search for valleys (24 atoms, 12 bands, 110 irreducible k-points): 2 s on 4 vCPUs (Intel Xeon).", "Together these used 6.9 vCPU-hours."]}}